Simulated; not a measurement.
{"formula": "NaTl3Ce2Se6", "space_group": "C2/m", "property": "relaxed structure and formation energy", "method": {"name": "r²SCAN+rVV10", "program": "our DFT code", "known_error": "On compounds with a large volume per atom in our tests, it missed measured formation enthalpies by 0.06 eV per atom and volumes by 1.7% on average. Its competing phases and elements may have used any of our builds. Put on one zero, their energies agreed within 0.13 meV per atom in nine of ten, but about one magnetic run in fifty ended in another state."}, "notes": ["A learned potential took the relaxation's first steps, and DFT finished it. No distortion of lower symmetry was looked for, except any that an order of spins or orbitals brings, so the crystal may be unstable against one.", "The values with spin–orbit coupling rest on a further run, with no atom moved. All the others leave it out. In our tests on six compounds, our DFT code and VASP differed by 0.01 eV per atom on average in the coupling's effect on the formation energy.", "The hull is built from a list of measured and predicted phases of these elements, in the same method. Most of those were relaxed by a learned potential and then loosely by DFT, which in a few left the potential's cell as it was.", "Without spin–orbit coupling, which lowers free atoms of Tl, Pb, Bi and Po, the cohesive energy is too high.", "A label such as Tl1 counts that element's sites, in the structure's order.", "The formation energy is relative to bcc Na, hcp Tl, fcc Ce and trigonal Se.", "Our list of phases has no other structure of this formula, so none was compared.", "r²SCAN leaves the 4f electron of trivalent Ce at the Fermi level, which can make an insulator a metal. A partly filled 4f shell has several states in r²SCAN, and a calculation can end in one that is up to 0.1 eV per atom above the lowest.", "Without spin–orbit coupling, a narrow gap in r²SCAN+rVV10 of a compound of Sb, Te, Hg or Tl can be too wide as well as too narrow."], "caution": "Some of these results are doubtful; see the notes after them.", "values": {"formation_energy_eV_per_atom": -1.302, "energy_above_hull_meV_per_atom": 6, "cohesive_energy_eV_per_atom": 4.06, "band_gap_eV": 0.63, "gap_is_direct": true, "least_direct_gap_eV": 0.63, "density_g_per_cm3": 6.57, "volume_Å3_per_atom": 29.27, "magnetic_order": "none", "formation_energy_with_spin_orbit_eV_per_atom": -1.27, "band_gap_with_spin_orbit_eV": 0.56, "least_direct_gap_with_spin_orbit_eV": 0.56, "dimensions_of_bonding": 3, "is_polar": false, "nearest_neighbours_Å": {"Ce–Se": 2.84, "Na–Se": 3.0, "Tl–Se": 3.21}, "neighbours": {"Na": "6 Se (2 at 3.00 and 4 at 3.07 Å) [NaSe₆ octahedron, angles 85 to 95°]", "Tl1": "6 Se (2 at 3.21 and 4 at 3.32 Å) [TlSe₆ octahedron, angles 78 to 102°]", "Tl2": "6 Se (2 at 3.21, 2 at 3.31 and 2 at 3.32 Å) [TlSe₆ octahedron, angles 78 to 105°]", "Ce": "6 Se (2 at 2.84 and 4 at 2.86 Å) [CeSe₆ octahedron, angles 83 to 94°]", "Se1": "2 Ce at 2.84 Å, 1 Na at 3.00 Å and 3 Tl (1 at 3.21 and 2 at 3.31 Å)", "Se2": "2 Ce at 2.86 Å, 1 Na at 3.07 Å and 3 Tl (1 at 3.21 and 2 at 3.32 Å)"}, "lowest_mixture_of_other_formulas": [{"formula": "Tl4CeSe4", "space_group": "C2/m", "share_of_atoms": 0.519, "formation_energy_eV_per_atom": -0.947, "structure_is_from": "Alexandria"}, {"formula": "NaCeSe2", "space_group": "R-3m", "share_of_atoms": 0.231, "formation_energy_eV_per_atom": -1.948, "structure_is_from": "the Materials Project"}, {"formula": "TlCe2Se6", "space_group": "Immm", "share_of_atoms": 0.173, "formation_energy_eV_per_atom": -1.375, "structure_is_by_analogy": true}, {"formula": "Na2CeSe3", "space_group": "C2/m", "share_of_atoms": 0.077, "formation_energy_eV_per_atom": -1.663, "structure_is_from": "Alexandria"}], "energy_above_that_mixture_meV_per_atom": 6}, "structure": {"cell": {"a": 7.332, "b": 12.661, "c": 7.937, "beta": 107.54}, "sites": [["Na", "2a", 0, 0, 0], ["Tl", "2d", 0, 0.5, 0.5], ["Tl", "4h", 0, 0.1583, 0.5], ["Ce", "4g", 0, 0.3323, 0], ["Se", "4i", 0.2846, 0, 0.7968], ["Se", "8j", 0.2493, 0.1778, 0.2152]], "relaxed_in": "r²SCAN+rVV10", "before_relaxation": {"source": "a calculated one from the Alexandria database", "space_group": "C2/m", "cell": {"a": 7.443, "b": 12.858, "c": 8.022, "beta": 107.68}, "sites": [["Na", "2a", 0, 0, 0], ["Tl", "2d", 0, 0.5, 0.5], ["Tl", "4h", 0, 0.1593, 0.5], ["Ce", "4g", 0, 0.3325, 0], ["Se", "4i", 0.2884, 0, 0.7981], ["Se", "8j", 0.25, 0.1794, 0.2126]]}}, "notes_on_the_results": {"notes": ["With a gap as narrow as this crystal's, r²SCAN+rVV10 can put the wrong valley lowest, as it does in Ge.", "Through its 6 Se, Na shares edges with 6 Tl and 6 Ce, and corners with 6 Tl. Through its 6 Se, each Tl shares edges with 2 Na, 6 Tl and 4 Ce, and corners with 2 Na and 4 Ce. Through its 6 Se, Ce shares edges with 3 Na, 6 Tl and 3 Ce, and corners with 6 Tl.", "The relaxed crystal is itself among the listed phases, one from Alexandria.", "No moments survive from a start with parallel spins.", "The band gap is direct, at the zone-boundary point k = (0, 0, 0.5). The conduction bands are as low at Γ, to within 0.01 eV. Here k is in the reciprocal axes of the conventional cell.", "Spin–orbit coupling changes the gap by at most a third, and on average narrows the direct gaps by under a third of the least one, so the bands are taken not to be inverted by it.", "Its Ce comes out tetravalent, with no moment, which is doubtful in a compound without N, O, F or Cl: in our tests Ce was trivalent in all 30 such compounds that had a gap and a measured structure, though most of their formulas ask for that. So the real crystal, if it exists, may have moments on Ce, and then a narrower gap or none, whatever the method's usual error."]}, "run_times": {"relaxation_and_ground_state": ["The learned potential PET-MAD, first guess at the structure, which DFT may not use (12 atoms): 14 s on 4 vCPUs (Intel Xeon).", "Our DFT code, r²SCAN+rVV10 single point, 2 runs (12 atoms): 15 s (32 k-points) and 21 s (3×3×3 k-mesh, spin-polarised) on 4 vCPUs (Intel Xeon).", "Our DFT code, r²SCAN+rVV10 single point (12 atoms, 128 k-points): 13 s on 16 vCPUs (Intel Xeon).", "Our DFT code, r²SCAN+rVV10 relaxation, 2 runs (12 atoms): 15 s (63 k-points, 6 steps) and 18 s (5×5×5 k-mesh, 2 steps) on 16 vCPUs (Intel Xeon).", "Our DFT code, r²SCAN+rVV10 single point with band energies, 2 runs (12 atoms, 84 k-points): 6 s (bands at 26 k-points) and 34 s (bands at 135 k-points) on 16 vCPUs.", "Our DFT code, r²SCAN+rVV10+SOC single point with band energies, 2 runs (12 atoms, 32 k-points): 23 s (bands at 12 k-points) and 27 s (with a search for the band edges over many further k-points) on 16 vCPUs (Intel Xeon).", "Together these used 40 vCPU-minutes."]}}